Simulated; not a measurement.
{"formula": "CeO2", "space_group": "Fm-3m", "property": "relaxed structure and ground state", "method": {"name": "PBE0", "program": "dft", "in_general": "The crystal is relaxed with density functional theory in a plane-wave PAW code, using PBE0, a hybrid functional with a quarter of exact exchange, with spin. DFT starts from a learned potential's guess (PET-MAD or PET-OMat) where that lies near the starting structure, and from the starting structure too where the guess goes far. A few collinear magnetic orders are tried wherever a moment survives, and the relaxation keeps the starting symmetry unless such an order lowers it. All this is at 0 K, for perfectly ordered crystals, without zero-point energy, spin–orbit coupling, a Hubbard U or long-range dispersion forces. Here r²SCAN relaxes each crystal first and searches its magnetic orders. PBE0 then relaxes it again on a coarser k-mesh, and its energy is corrected to the usual mesh by the change that r²SCAN shows between the two. In HSE06, where we tested it, that leaves an error of about 2 meV per atom in an insulator, and up to 20 in a metal. Where both functionals give a crystal no moments and a gap of over 0.15 eV, and r²SCAN shows that the coarser mesh displaces its structure, that is corrected in the same way.", "caveats": ["Elemental Ce has several states of the f electrons in PBE0, and we haven't checked that the lowest is found. So a formation energy is less sure than usual."]}, "notes": ["Elemental Ce has several states of the f electrons in PBE0, and we haven't checked that the lowest is found. So a formation energy is less sure than usual."], "structure": {"cell": {"a": 5.396}, "sites": [["Ce", "4a", 0, 0, 0], ["O", "8c", 0.25, 0.25, 0.25]], "relaxed_in": "PBE0", "starting_structure": "a measured one from the Crystallography Open Database", "before_relaxation": {"space_group": "Fm-3m", "cell": {"a": 5.41}, "sites": [["Ce", "4a", 0, 0, 0], ["O", "8c", 0.25, 0.25, 0.25]]}}, "values": {"volume_Å3_per_atom": 13.09, "density_g_per_cm3": 7.28, "formation_energy_eV_per_atom": -3.496, "band_gap_eV": 4.39, "least_direct_gap_eV": 4.55, "magnetic_order": "none"}, "measured": ["Measured at 295 K: a = 5.410 Å (Artini et al., Inorganic Chemistry, 2015; COD 4343161). The relaxed volume is 0.8% smaller."], "notes_on_the_results": {"notes": ["Relaxed CeO₂: space group Fm-3m, 3 atoms in the primitive cell, 13.09 Å³ per atom, 7.28 g/cm³", "Neighbours: Ce has 8 O at 2.34 Å [CeO₈ cube]. O has 4 Ce at 2.34 Å. The shortest Ce–Ce distance is 3.82 Å.", "Formation energy: −3.496 eV per atom, from double hcp Ce (space group P6_3/mmc, ferromagnetic in the lowest state that our search found in PBE0; PBE0 puts this form 16 meV per atom lower than fcc Ce) and O₂ molecules.", "Magnetism: no moments.", "r²SCAN had relaxed the crystal to 13.40 Å³ per atom.", "Band gap (PBE0): 4.39 eV, indirect, from a point near k = (0.53, 0.53, 0) to L. The least direct gap is 4.55 eV, at a point near k = (0.56, 0.56, 0). On this structure r²SCAN's gap is 2.27 eV, and its least direct gap is 2.38 eV. Here k is in the reciprocal axes of the conventional cell."]}, "run_times": {"this_calculation": ["r²SCAN single point, 4 runs (3 atoms): from 2 s to 5 s (both of those: 1,024 k-points) on 4 vCPUs (Intel Xeon), summing to 12 s.", "r²SCAN relaxation (3 atoms, 6×6×6 k-mesh, 4 steps): 3 s on 4 vCPUs (AMD EPYC 9R45).", "PBE0 relaxation (3 atoms, 5×5×5 k-mesh, 5 steps): 41 s on 16 vCPUs (Intel Xeon).", "r²SCAN single point with band energies, 2 runs (3 atoms, 6×6×6 k-mesh): 2 s (bands at 69 k-points) and 7 s (bands at 22 k-points) on 4 vCPUs (Intel Xeon).", "PBE0 single point with band energies (3 atoms, 6×6×6 k-mesh, bands at 4 k-points): 53 s on 16 vCPUs (Intel Xeon).", "Together these used 27 vCPU-minutes."]}}